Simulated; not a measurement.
{"formula": "Mg(BF4)2", "space_group": "C2/m", "property": "band gap under pressure", "method": {"name": "r²SCAN+rVV10, from cells of slightly less and more volume with the shape and atoms relaxed, at 0 K", "program": "dft", "known_error": "In our tests of r²SCAN on nine mostly stiff crystals without moments, the gap's dE/d ln V was on average 1.0 eV from the measured one and its dE/dP 7 meV per GPa, though a soft crystal's error per GPa can be many times that."}, "notes": ["Its molecules, chains or layers are only weakly bound to one another, so the modulus, and any slope per GPa, is rough.", "The remaining notes are on the crystal's structure and ground state.", "The gap of a halide in r²SCAN+rVV10 is typically 25 to 35% too narrow, by our tests."], "structure": {"cell": {"a": 8.75, "b": 5.094, "c": 5.433, "beta": 89.83}, "sites": [["Mg", "2a", 0, 0, 0], ["B", "4i", 0.3407, 0, 0.2979], ["F", "4i", 0.2017, 0, 0.1639], ["F", "4i", 0.3171, 0, 0.543], ["F", "8j", 0.0748, 0.2758, 0.777]], "relaxed_in": "r²SCAN+rVV10", "starting_structure": "a calculated one, made by putting other elements into a structure from the Materials Project or the Crystallography Open Database and relaxing it with the learned potential PET-OMat"}, "values": {"gap_slope_with_pressure_meV_per_GPa": 155, "gap_slope_with_log_volume_eV": -2.92, "least_direct_gap_slope_with_log_volume_eV": -2.73, "hydrostatic_bulk_modulus_GPa": 18.9}, "ground_state": {"method": "r²SCAN+rVV10", "program": "dft", "energy_above_hull_meV_per_atom": 0, "band_gap_eV": 9.23, "magnetic_order": "none"}, "notes_on_the_results": {"notes": ["With 2% less and more volume (steps of 0.02 in ln V), and the shape and atoms relaxed, the pressure changes by +0.41 and −0.35 GPa, which is a bulk modulus of 18.9 GPa. Each 1% of volume changes a by 0.17%, b by 0.01% and c by 0.82%, and the angles too.", "The r²SCAN+rVV10 gap changes by +64 meV when squeezed and by −53 meV when stretched, so dE/d ln V is −2.92 eV and dE/dP is 154.6 meV per GPa.", "The least direct gap changes by +59 meV when squeezed and by −51 meV when stretched, so its dE/d ln V is −2.73 eV and its dE/dP is 144.6 meV per GPa."]}, "run_times": {"this_property": ["r²SCAN+rVV10 relaxation in a fixed cell, 7 runs (11 atoms, 300 k-points): from 4 s (1 step) to 25 s (5 steps) on 16 vCPUs (AMD EPYC), summing to 81 s.", "r²SCAN+rVV10 single point with band energies, 3 runs (11 atoms, 72 k-points): from 8 s (bands at 48 k-points) to 9 s (bands at 66 k-points) on 4 vCPUs (AMD EPYC), summing to 26 s.", "Together these used 23 vCPU-minutes."]}}